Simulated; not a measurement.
{"formula": "Ba2SrCu3O6", "space_group": "P4/mmm", "property": "electric field gradients and quadrupole couplings", "method": {"name": "r²SCAN+U (U = 3 eV on Cu)", "program": "dft", "known_error": "In our tests on 74 crystals, none a known magnet or with a U, 83 quadrupole couplings lay typically 10% from the measured ones, but small ones can be far off, and in four salts with nearly degenerate d orbitals Fe's Mössbauer splittings were mostly 1.6 to 3 times too large."}, "notes": ["The gradients are for atoms at rest. Vzz is the tensor's principal value of largest size. A coupling is the size of eQVzz/h, for the isotope's tabulated quadrupole moment Q (Stone, IAEA, INDC(NDS)-0833, 2021). A site's number counts its element's sites in the structure's order.", "The gradients are those of the magnetic state, whose order, uneven filling of the orbitals or slight distortion can give a site a gradient or an asymmetry that the structure's symmetry forbids. Where it makes a site's atoms differ, the largest is given. An NQR line leaves out the hyperfine field of that order, which would split it.", "The remaining notes are on the crystal's structure and ground state.", "r²SCAN+U can choose the wrong magnetic order, or give one to a crystal that really has none."], "caution": "Some of these results are doubtful; see the notes after them.", "values": {"sites": {"Ba": {"Vzz_1e21_V_per_m2": 5.72, "asymmetry": 0.0, "isotope": "137Ba", "quadrupole_coupling_size_MHz": 32.6, "highest_NQR_line_MHz": 16.3}, "Sr": {"Vzz_1e21_V_per_m2": -7.26, "asymmetry": 0.0, "isotope": "87Sr", "quadrupole_coupling_size_MHz": 53.5, "highest_NQR_line_MHz": 8.92}, "Cu1": {"Vzz_1e21_V_per_m2": -12.5, "asymmetry": 0.0, "Vzz_axis": "along c (towards a neighbouring O)", "isotope": "63Cu", "quadrupole_coupling_size_MHz": 66.7, "highest_NQR_line_MHz": 33.4}, "Cu2": {"Vzz_1e21_V_per_m2": -7.47, "asymmetry": 0.0, "Vzz_axis": "along c", "isotope": "63Cu", "quadrupole_coupling_size_MHz": 39.7, "highest_NQR_line_MHz": 19.9}, "O1": {"Vzz_1e21_V_per_m2": 3.48, "asymmetry": 0.0, "isotope": "17O", "quadrupole_coupling_size_MHz": 2.16, "highest_NQR_line_MHz": 0.647}, "O2": {"Vzz_1e21_V_per_m2": 13.6, "asymmetry": 0.26, "isotope": "17O", "quadrupole_coupling_size_MHz": 8.42, "highest_NQR_line_MHz": 2.49}}}, "structure": {"cell": {"a": 3.879, "c": 12.301}, "sites": [["Ba", "2g", 0, 0, 0.2999], ["Sr", "1a", 0, 0, 0], ["Cu", "1d", 0.5, 0.5, 0.5], ["Cu", "2h", 0.5, 0.5, 0.1437], ["O", "2h", 0.5, 0.5, 0.3564], ["O", "4i", 0, 0.5, 0.1393]], "relaxed_in": "r²SCAN+U (U = 3 eV on Cu)", "starting_structure": "a calculated one, made by putting other elements into a structure from the Materials Project or the Crystallography Open Database and relaxing it with the learned potential PET-OMat"}, "ground_state": {"method": "r²SCAN+U", "program": "dft", "energy_above_hull_meV_per_atom": 52, "magnetic_order": "antiferromagnetic"}, "notes_on_the_results": {"notes": ["By Löwdin's projections, Cu1's d orbitals hold 9.54 electrons, and dxy + dx²−y² − (dxz + dyz)/2 − dz² is +0.34, with z along the axis of Vzz; Cu2's d orbitals hold 9.33 electrons, and dxy + dx²−y² − (dxz + dyz)/2 − dz² is −0.53, with z along the axis of Vzz. These counts move charge from anions to cations, so they compare only between sites with like neighbours, and to about 0.03 electron. A positive imbalance makes Vzz more positive, but uneven p orbitals, which aren't counted, often outweigh it.", "At Ba, Sr, O1 and O2, a coarser mesh of k-points may change the gradient by up to a quarter, or by 0.04 × 10²¹ V/m² where it is small.", "The remaining notes are on the crystal's structure and ground state.", "The electrons with a U may settle in several states, and this is the lowest that a search found in this cell.", "The ground state's Fermi level lies about 0.4 eV below a gap of about 0.6 eV, with 2 holes between them for every 24 atoms.", "The crystal comes out as a metal with its U, which suits insulators: a U favours moments, and an order of charges or orbitals that would open a gap can be missed."]}, "run_times": {"this_property": ["r²SCAN+U single point with electric field gradients, 2 runs (24 atoms, spin-polarised): 48 s (243 k-points) and 89 s (512 k-points) on 16 vCPUs (AMD EPYC).", "r²SCAN+U single point (24 atoms, 243 k-points, spin-polarised): 70 s on 16 vCPUs (AMD EPYC).", "Together these used 55 vCPU-minutes."]}}